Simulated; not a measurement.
{"formula": "C34H28N6O2", "space_group": "P-1", "property": "Bader charges", "method": {"name": "r²SCAN+rVV10, with Bader's analysis of the density", "program": "our DFT code", "known_error": "In our tests on over 100 crystals, our DFT code's and VASP's mean charges of an element differed by 0.01 e in the median, and by about 0.3 e at most, in perchlorates, where our DFT code's match a calculation with all the electrons."}, "notes": ["Sites are numbered by element in the order of the structure's list, and are given only where an element's atoms differ by 0.05 e or more.", "A Bader charge is not an oxidation state: in a salt it's usually smaller, and in an alloy it also counts how the atoms share the space.", "Our own script averages the atoms' charges, and gives any maximum of the density on a bond between two like atoms of a non-metal or metalloid to those atoms.", "The remaining notes are on the crystal's structure and ground state.", "In a crystal of molecules, the gap in r²SCAN+rVV10 was typically 35 to 45% narrower than by G₀W₀ in our tests."], "structure": {"cell": {"a": 6.297, "b": 10.371, "c": 10.682, "alpha": 72.45, "beta": 79.3, "gamma": 77.74}, "sites": [["C", "2i", -0.0003, 0.4237, 0.3762], ["C", "2i", 0.0082, 0.7845, 0.2055], ["C", "2i", 0.0778, 0.5517, 0.2923], ["C", "2i", 0.0818, 0.4334, 0.0049], ["C", "2i", 0.087, 0.1925, 0.4697], ["C", "2i", 0.1296, 0.8189, 0.4777], ["C", "2i", 0.1464, 0.0859, 0.7958], ["C", "2i", 0.198, 0.8618, 0.7927], ["C", "2i", 0.2211, 0.5774, 0.5726], ["C", "2i", 0.2168, 0.7872, 0.1348], ["C", "2i", 0.287, 0.7012, 0.5002], ["C", "2i", 0.2921, 0.4607, 0.9158], ["C", "2i", 0.2932, 0.5438, 0.2292], ["C", "2i", 0.3614, 0.6632, 0.1452], ["C", "2i", 0.3714, 0.0819, 0.7874], ["C", "2i", 0.4242, 0.8485, 0.7829], ["C", "2i", 0.4875, 0.0396, 0.2167], ["H", "2i", 0.0141, 0.3589, 0.9767], ["H", "2i", 0.1173, 0.3874, 0.107], ["H", "2i", 0.1233, 0.7765, 0.7927], ["H", "2i", 0.1716, 0.9171, 0.4188], ["H", "2i", 0.2156, 0.1031, 0.4874], ["H", "2i", 0.2623, 0.5052, 0.8127], ["H", "2i", 0.2653, 0.8828, 0.0729], ["H", "2i", 0.336, 0.4821, 0.5916], ["H", "2i", 0.3123, 0.0467, 0.2184], ["H", "2i", 0.3664, 0.5325, 0.9443], ["H", "2i", 0.3987, 0.4454, 0.247], ["H", "2i", 0.4305, 0.173, 0.7855], ["H", "2i", 0.4584, 0.7061, 0.4624], ["H", "2i", 0.4703, 0.2462, 0.2257], ["O", "2i", 0.4397, 0.3329, 0.9274], ["N", "2i", 0.0598, 0.9766, 0.8012], ["N", "2i", 0.0647, 0.3312, 0.7204], ["N", "2i", 0.1511, 0.3097, 0.3968]], "relaxed_in": "r²SCAN+rVV10", "starting_structure": "a measured one from the Crystallography Open Database"}, "values": {"mean_charges_e": {"C": 0.24, "H": 0.06, "O": -1.16, "N": -1.29}, "charges_of_unlike_sites_e": {"C1": 0.55, "C2": 0.57, "C3": 0.58, "C4": 0.03, "C5": 0.58, "C6": -0.03, "C7": 0.56, "C8": 0.55, "C9": -0.04, "C10": -0.01, "C11": -0.03, "C12": 0.46, "C13": -0.03, "C14": 0.53, "C15": -0.04, "C16": -0.03, "C17": -0.05, "H1": 0.03, "H2": 0.01, "H3": 0.04, "H4": 0.07, "H5": 0.05, "H6": 0.04, "H7": 0.1, "H8": 0.08, "H9": 0.11, "H10": 0.02, "H11": 0.09, "H12": 0.08, "H13": 0.08, "H14": 0.07}, "mean_basin_volumes_Å3": {"C": 9.8, "H": 6.2, "O": 14.1, "N": 15.8}}, "ground_state": {"method": "r²SCAN+rVV10", "program": "our DFT code", "energy_above_hull_meV_per_atom": 211, "magnetic_order": "none"}, "notes_on_the_results": {"notes": ["The basins leave out 2% of the cell, where the density is under 0.001 electrons per bohr³."]}, "run_times": {"this_property": ["Our DFT code, r²SCAN+rVV10 single point with Bader charges (70 atoms, 72 k-points): 26 s on 16 vCPUs (AMD EPYC)."]}}